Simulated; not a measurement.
{"formula": "Sr3Pt2Zn3", "space_group": "Cmcm", "property": "orbital make-up of the electronic states", "method": {"name": "r²SCAN, with Löwdin's projections of the states", "program": "our DFT code", "known_error": "In our tests on 61 crystals, our DFT code and VASP agreed within 0.05 eV on a centre and 1 point on a share nine times in ten, but another choice of orbitals often changes a share by 10 to 60% of itself, and typically moves a centre by 0.1 eV, or by 0.3 for an early metal's d and 0.7 for a metal's p."}, "notes": ["Our DFT code projects the states on free atoms' orbitals, made orthogonal by Löwdin's method, and our own script averages over energy, so counts and shares are approximate.", "A shell's centre is the mean energy of the middle 80% of its filled states, over all its element's atoms, and its marks are the means around their 10% and 90% points. Its count includes its share of the bonds, so a formally empty shell has one too.", "In our tests against measurement (in arXiv:1505.05245 and arXiv:2007.11150), r²SCAN put the d states of Zn and Cd 1.6 to 3.2 eV too high.", "Energies are from the Fermi level, and states are counted down to −12 eV, or −17 for Zn 3d. A shell may have gaps between its marks, so its centre is a mean and needn't be a level. Weight in a distant band can pull a mark far out, and the centre too.", "Densities of states are of both spins, and are converged to about 5%, except beside narrow peaks and in dips. Those at the Fermi level are averaged over about 0.1 eV, so beside a steep edge they take in its tail.", "The empty d shell of Sr is projected on for the shares, and not for the counts.", "The d shell of Sr is wide enough to take in part of the neighbours' states, so its weight at the Fermi level can be too high.", "These states are calculated without spin–orbit coupling, which would split Pt 5d."], "caution": "Some of these results are doubtful; see the notes after them.", "structure": {"cell": {"a": 4.399, "b": 11.295, "c": 15.839}, "sites": [["Sr", "4c", 0, 0.1383, 0.25], ["Sr", "8f", 0, 0.4299, 0.1042], ["Pt", "8f", 0, 0.2803, 0.6089], ["Zn", "4c", 0, 0.8332, 0.25], ["Zn", "8f", 0, 0.1615, 0.0357]], "relaxed_in": "r²SCAN", "starting_structure": "a calculated one from the Alexandria database"}, "values": {"filled_shells": {"Pt 5d": {"electrons_per_atom": 9.5, "centre_eV": -3.11, "lower_mark_eV": -4.4, "upper_mark_eV": -2.3}, "Zn 3d": {"electrons_per_atom": 10.0, "centre_eV": -7.38, "lower_mark_eV": -7.5, "upper_mark_eV": -7.2}}, "states_at_the_fermi_level_per_eV_per_atom": 0.51, "mean_states_per_eV_per_atom_in_ranges_from_the_fermi_level": {"−1.5 to 0 eV": 0.35, "−0.3 to 0 eV": 0.43, "0 to 0.3 eV": 0.55, "0 to 1.5 eV": 0.63}, "shares_at_the_fermi_level_percent": {"Sr 4d": 47, "Pt 5d": 8, "Zn 3d": 1, "the rest": 44}, "states_at_the_fermi_level_per_eV_per_atom_of_its_element": {"Sr 4d": 0.64, "Pt 5d": 0.17, "Zn 3d": 0.007}}, "ground_state": {"method": "r²SCAN", "program": "our DFT code", "energy_above_hull_meV_per_atom": 0, "magnetic_order": "none"}, "notes_on_the_results": {"notes": ["Within 1.5 eV of the Fermi level the density of states, per eV and atom and averaged over about 0.1 eV, is highest (0.79) at +0.95 eV. Within 1.5 eV of the Fermi level it is lowest (0.27) at −0.95 eV.", "The rest of the states lies in shells that aren't named, such as most elements' outer s, or in no orbital, as between the atoms. At the Fermi level it is so large that the named shells are a poor description. Most metals' empty p shells aren't projected on, so their neighbours' counts and shares take in part of that weight."]}, "run_times": {"this_property": ["Our DFT code, r²SCAN single point with density of states, 2 runs (16 atoms, 243 k-points, 1,280-point k-mesh for the density of states): 68 to 75 s each on 16 vCPUs (AMD EPYC).", "Of these, the runs added for the analysis of the shells (methods run: r²SCAN) used 20 vCPU-minutes.", "Of these, the runs added for the analysis of the Fermi level (methods run: r²SCAN) used 18 vCPU-minutes.", "A calculation may also rest on runs that weren't added for it."]}}